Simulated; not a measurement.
{"subject": "Diffusion of one Ga adatom on Al(110)", "series": ["Adatoms on Al(110), in which the adatom changes", "Ga adatoms on metals' fcc (110) faces, in which the substrate's metal changes"], "substrate": "The cell has Al₈₄ and one adatom, in 11.28 × 11.97 Å at 90°, and is 24.0 Å high. It was cut from the fcc crystal (a = 3.990 Å in r²SCAN+rVV10), with close-packed rows along x, and its lowest 36 atoms are held. The clean slab was relaxed in each semilocal method, also from one random shake, which found nothing lower by over 0.02 eV. No other reconstruction was tried, whatever the real face does.", "method": {"r²SCAN+rVV10": "Plane-wave PAW in the DFT code, with a cutoff of 450 eV (the middle of a smooth one), 3 × 3 k-points centred on Γ, Gaussian smearing of 0.15 eV extrapolated to zero, and a dipole correction. Sites and saddles were run without spin, unless a test of each found a lower magnetic state. Each site and saddle is converged to 0.03 eV/Å on DFT's own forces, and each saddle's DFT curvature along its path is negative or nearly zero, unless a doubt says otherwise. Forces had an SCF tolerance of 1e-6 eV an atom, which is looser than the default. Each energy had the default, and the program's search for lower electronic states.", "PBEsol": "Converged in the same way at its own lattice constant (+0.6%), with a cutoff of 420 eV. Its points began at r²SCAN+rVV10's, and it had no search of its own for other sites or paths.", "RPBE": "Converged in the same way at its own lattice constant (+1.9%), with a cutoff of 420 eV. Its points began at r²SCAN+rVV10's, and it had no search of its own for other sites or paths.", "search": "The learned potential PET-MAD-S v1.6.0, corrected to this case's 22 r²SCAN+rVV10 points, proposed the structures. From 7 unlike places it found 1 site and traced 2 paths between sites, and 2 exchanges with one surface atom, of which DFT followed the lowest if it came within about 0.6 eV of the hops. Every energy here is DFT's, but which sites a saddle joins, and the stability of each point in other directions, rest on that corrected potential.", "left_out": "The energies have no zero-point or thermal part, and no spin–orbit coupling. The cell is neutral, and the surface has no defects but those named."}, "known_errors": ["Against 87 measured barriers on flat faces, mostly of metals, r²SCAN+rVV10's median error is 26% (0.08 eV), more often too high than too low, which misses our mark of 20%. Between cases that share an adatom or a substrate and differ by over 0.1 eV, it has the right order in 169 of 186 pairs, with a mean error of 47% of the mean difference. The measurements have errors too, and those of different laboratories sometimes differ severalfold. On the 67 that all three have, the median errors are 25% in r²SCAN+rVV10, 26% in PBEsol and 19% in RPBE.", "Against 26 measured adsorption energies of metal atoms, nearly all on metals, r²SCAN+rVV10's median error is 26% (0.53 eV; always guessing the measured median gives 15%), and it binds too strongly in 21. That misses our mark of 10%.", "A harder search from other starts, begun on another potential, was made for 24 random cases of this sort. It changed none of 31 barriers by over 0.03 eV, and 2 more had a value in only one of the searches. Rearranged structures are only met by chance, and it met one over 0.1 eV below the usual search's lowest in 1 of those cases. In one its lowest site was 1.6 eV (20%) higher.", "In 15 random cases on flat metals, two more layers with a finer k-mesh and more vacuum changed barriers by a mean of 0.01 eV (2% of their mean size) and at most 0.03 eV, and adsorption energies by a mean of 0.04 eV (1% or less of their mean size) and at most 0.14 eV. In 1 case the larger cell gave no barrier. In one more the two cells' lowest sites were unlike structures, 2.8 eV apart.", "In 11 random cases on flat metals, a wider cell changed barriers by a mean of 0.01 eV (3% of their mean size) and at most 0.07 eV, and adsorption energies by a mean of 0.04 eV (1% of their mean size) and at most 0.11 eV. In one more the two cells' lowest sites were unlike structures, 1.1 eV apart."], "meanings": "An adsorption energy is from the clean slab and the free atom, and is negative where the atom binds. A barrier for hopping is the highest saddle on the lowest route that was found from the adatom's lowest site to a copy of it, less that site's energy. A structure counts as rearranged, and not as a site, if an atom of the slab has left its place, or if the adatom lies over 2 Å below where it would touch the slab from above (by covalent radii). In an exchange the adatom takes a surface atom's place, and that atom becomes the adatom. Its barrier also counts from the lowest site.", "energies_eV": {"barrier for hopping, in the easiest direction": {"r²SCAN+rVV10": 0.517, "PBEsol": 0.482, "RPBE": 0.424}, "barrier for hopping, in any other direction": {"r²SCAN+rVV10": 0.806, "PBEsol": 0.785, "RPBE": 0.586}, "barrier for exchange with a surface atom": {"r²SCAN+rVV10": 0.704, "PBEsol": 0.608, "RPBE": 0.595}, "adsorption energy": {"r²SCAN+rVV10": -3.43, "PBEsol": -3.505, "RPBE": -2.776}}, "agreement_between_methods": ["The barrier for hopping spans 0.093 eV among these 3 methods, or 20% of their mean size.", "The adsorption energy spans 0.729 eV among these 3 methods, or 23% of their mean size.", "Of the easiest hop and exchange, the easiest hop is lower in r²SCAN+rVV10, PBEsol and RPBE.", "They agree on the sign of each energy that more than one of them gives."], "rates_per_second": {"about": "At 25, 100, 250 and 400 °C, for crossing one copy of that saddle from the site that its barrier counts from, by transition-state theory with no tunnelling or recrossing. Every method takes r²SCAN+rVV10's prefactors, which treat the adatom alone, on a held slab, as a quantum harmonic oscillator. The prefactors haven't been checked against measurements, and an error of 0.1 eV in a barrier changes a rate 49-fold at 25 °C and 5.6-fold at 400 °C.", "hopping, in the easiest direction": {"prefactor": "2.7e12, 2.7e12, 2.7e12, 2.7e12 (from vibrations of 3.1, 3.5 and 3.7 THz at the site, and 3.2 and 4.6 THz across the saddle)", "r²SCAN+rVV10": "5.0e3, 2.9e5, 2.9e7, 3.7e8", "PBEsol": "2.0e4, 8.5e5, 6.2e7, 6.7e8", "RPBE": "1.9e5, 5.2e6, 2.3e8, 1.8e9", "fastest_over_slowest": "37, 18, 7.9, 5"}, "hopping, in any other direction": {"prefactor": "2.4e12, 2.4e12, 2.4e12, 2.4e12 (from vibrations of 3.1, 3.5 and 3.7 THz at the site, and 3.8 and 4.5 THz across the saddle)", "r²SCAN+rVV10": "5.6e-2, 3.1e1, 4.0e4, 2.2e6", "PBEsol": "1.3e-1, 5.9e1, 6.5e4, 3.1e6", "RPBE": "2.9e2, 2.9e4, 5.3e6, 9.7e7", "fastest_over_slowest": "5.2e3, 9.4e2, 1.3e2, 44"}, "exchange with a surface atom": {"prefactor": "2.7e12, 2.7e12, 2.7e12, 2.7e12 (assumed to be that for hopping in the easiest direction, so these rates may be tenfold off or more)", "r²SCAN+rVV10": "3.5e0, 8.5e2, 4.5e5, 1.5e7", "PBEsol": "1.5e2, 1.7e4, 3.8e6, 7.7e7", "RPBE": "2.4e2, 2.5e4, 5.1e6, 9.6e7", "fastest_over_slowest": "70, 30, 11, 6.5"}}, "routes_in_r²SCAN+rVV10": {"barrier for hopping, in the easiest direction": "The route runs along the close-packed rows. On the corrected potential the route has 1 move, of 2.8 Å, and advances by (2.8, 0.0) Å.", "barrier for hopping, in any other direction": "The route runs across the close-packed rows. On the corrected potential the route has 1 move, of 4.0 Å, and advances by (0.0, -4.0) Å.", "barrier for exchange with a surface atom": "On the corrected potential the Al atom that is pushed out ends 4.8 Å from where the adatom was, across the close-packed rows."}, "sites_and_saddles_in_r²SCAN+rVV10": {"lowest site": {"place": "a hollow of the trough", "nearest_neighbours_A": "4 Al at 2.69, 1 Al at 2.77", "height_over_the_clean_slab's_outermost_atom_A": 1.38, "most_displaced_atom_of_the_slab": "Al, by 0.18 Å", "adatom's_Bader_charge_e": -0.72, "adatom's_Hirshfeld_moment_muB": 0.0, "change_in_the_work_function_eV": 0.17, "atoms_around_the_adatom_A": "Ga 0.00 0.00 0.00; Al 1.46 -1.86 -1.28; Al 1.46 1.86 -1.28; Al -1.46 -1.86 -1.28; Al -1.46 1.86 -1.28; Al 0.00 0.00 -2.77; Al 2.86 0.00 -2.76; Al -2.87 0.00 -2.77"}, "saddle of the hop in the easiest direction": {"energy_over_the_lowest_site_eV": 0.517, "place": "a long bridge, in the trough", "nearest_neighbours_A": "2 Al at 2.54, 2 Al at 3.03", "height_over_the_clean_slab's_outermost_atom_A": 1.47, "most_displaced_atom_of_the_slab": "Al, by 0.14 Å", "adatom's_Bader_charge_e": -0.51, "adatom's_Hirshfeld_moment_muB": 0.0, "change_in_the_work_function_eV": 0.11, "adatom's_rough_share_of_the_motion_along_the_path": 0.93, "atoms_around_the_adatom_A": "Ga 0.00 0.00 0.00; Al 0.00 -2.12 -1.41; Al 0.00 2.12 -1.41; Al 1.39 0.00 -2.69; Al -1.39 0.00 -2.69; Al 2.85 -2.00 -1.46; Al 2.85 2.00 -1.46; Al -2.85 -2.00 -1.46; Al -2.85 2.00 -1.46"}, "saddle of the hop in another direction": {"energy_over_the_lowest_site_eV": 0.806, "place": "a short bridge, on a row", "nearest_neighbours_A": "2 Al at 2.50", "height_over_the_clean_slab's_outermost_atom_A": 1.92, "most_displaced_atom_of_the_slab": "Al, by 0.33 Å", "adatom's_Hirshfeld_moment_muB": 0.0, "change_in_the_work_function_eV": 0.12, "adatom's_rough_share_of_the_motion_along_the_path": 0.98, "atoms_around_the_adatom_A": "Ga 0.00 0.00 0.00; Al -1.73 0.00 -1.81; Al 1.72 0.00 -1.81; Al 0.00 1.85 -3.00; Al 0.00 -1.86 -2.99; Al 1.42 3.96 -1.90; Al -1.42 3.96 -1.90; Al 1.42 -3.96 -1.90; Al -1.42 -3.96 -1.90"}, "saddle of the exchange": {"energy_over_the_lowest_site_eV": 0.704, "nearest_neighbours_A": "1 Al at 2.61, 1 Al at 2.65, 1 Al at 2.72, 1 Al at 2.80, 1 Al at 2.85", "height_over_the_clean_slab's_outermost_atom_A": 0.83, "most_displaced_atom_of_the_slab": "Al, by 1.67 Å, with its neighbours 1 Ga at 2.61, 1 Al at 2.67, 1 Al at 2.71, 1 Al at 2.74, 1 Al at 2.94 Å", "adatom's_Bader_charge_e": -0.66, "adatom's_Hirshfeld_moment_muB": 0.0, "change_in_the_work_function_eV": 0.13, "adatom's_rough_share_of_the_motion_along_the_path": 0.48, "atoms_around_the_adatom_A": "Ga 0.00 0.00 0.00; Al -1.03 -2.39 0.10; Al 1.03 0.87 -2.28; Al 2.40 -1.02 -0.79; Al -0.41 2.68 -0.70; Al -1.85 0.73 -2.05; Al -3.35 -1.28 -0.77; Al 0.89 -3.00 -2.03; Al 2.41 2.81 -0.83; Al -0.46 -1.13 -3.62"}, "end of the exchange": {"nearest_neighbours_A": "1 Al at 2.68, 1 Al at 2.78, 2 Al at 2.79, 1 Al at 2.82, 1 Al at 2.85, 1 Al at 2.90, 1 Al at 2.98", "height_over_the_clean_slab's_outermost_atom_A": 0.15, "most_displaced_atom_of_the_slab": "Al, by 2.77 Å, with its neighbours 1 Ga at 2.68, 1 Al at 2.70, 1 Al at 2.71, 1 Al at 2.74, 1 Al at 2.75 Å", "place": "in the place of the atom that it pushed out", "adatom's_Hirshfeld_moment_muB": 0.0, "change_in_the_work_function_eV": 0.16, "atoms_around_the_adatom_A": "Ga 0.00 0.00 0.00; Al -1.45 -1.88 1.24; Al 1.37 -1.90 -1.50; Al 2.78 0.06 -0.17; Al -1.48 1.98 -1.29; Al 1.33 2.06 -1.40; Al -1.49 -1.90 -1.51; Al -0.07 0.08 -2.90; Al -2.98 -0.04 -0.02; Al -0.04 -3.81 -0.03; Al 2.74 0.09 -2.94; Al -0.07 4.07 -0.14; Al -2.90 0.08 -2.89"}}, "clean_surface": {"work_function_eV": {"r²SCAN+rVV10": 4.03, "PBEsol": 4.01, "RPBE": 3.91}}, "free_atom": {"moment_muB": {"r²SCAN+rVV10": 1.0, "PBEsol": 1.0, "RPBE": 1.0}}, "run_times": ["r²SCAN+rVV10 relaxation of a bulk metal in the DFT code (1 atoms): 7 s on 8 vCPUs (AMD EPYC).", "r²SCAN+rVV10 relaxation of a clean slab (84 atoms): 137 s on 16 vCPUs (AMD EPYC).", "search for sites and paths on the learned potential PET-MAD-S v1.6.0 (85 atoms): 242 s on 8 vCPUs (AMD EPYC).", "r²SCAN+rVV10 single points that steer the search in the DFT code, 3 runs (85 atoms): 12 to 17 s each on one H100.", "search for sites and paths on the learned potential PET-MAD-S v1.6.0, corrected to the DFT points so far, 2 runs (85 atoms): 266 to 269 s each on 8 vCPUs (Intel Xeon).", "r²SCAN+rVV10 points that settle a minimum, and its search for lower states, in the DFT code, 2 runs (85 atoms): 24 to 28 s each on one H100.", "r²SCAN+rVV10 points that settle a saddle, and its search for lower states, in the DFT code, 3 runs (85 atoms): 31 to 52 s each on one H100.", "r²SCAN+rVV10 single point of a clean slab, with the search for lower states, in the DFT code (84 atoms): 140 s on 16 vCPUs (AMD EPYC).", "r²SCAN+rVV10 states of a free atom in the DFT code (1 atoms): 423 s on 8 vCPUs (Intel Xeon).", "r²SCAN+rVV10 single points for the adatom's vibrations in the DFT code, 3 runs (85 atoms): 17 s each on one H100.", "PBEsol relaxation of a bulk metal in the DFT code (1 atoms): 5 s on 8 vCPUs (AMD EPYC).", "PBEsol relaxation of a clean slab, 2 runs (84 atoms): 12 to 55 s each on 16 vCPUs (AMD EPYC).", "PBEsol single point of a clean slab, with the search for lower states, in the DFT code (84 atoms): 99 s on 16 vCPUs (AMD EPYC).", "PBEsol states of a free atom in the DFT code (1 atoms): 41 s on 8 vCPUs (AMD EPYC).", "PBEsol points that settle a minimum, and its search for lower states, in the DFT code (85 atoms): 21 s on one H100.", "PBEsol points that settle a saddle, and its search for lower states, in the DFT code, 3 runs (85 atoms): 23 to 36 s each on one H100.", "RPBE relaxation of a bulk metal in the DFT code (1 atoms): 6 s on 8 vCPUs (AMD EPYC).", "RPBE relaxation of a clean slab, 2 runs (84 atoms): 13 to 66 s each on 16 vCPUs (AMD EPYC).", "RPBE single point of a clean slab, with the search for lower states, in the DFT code (84 atoms): 122 s on 16 vCPUs (AMD EPYC).", "RPBE states of a free atom in the DFT code (1 atoms): 42 s on 8 vCPUs (AMD EPYC).", "RPBE points that settle a minimum, and its search for lower states, in the DFT code (85 atoms): 36 s on one H100.", "RPBE points that settle a saddle, and its search for lower states, in the DFT code, 3 runs (85 atoms): 26 to 34 s each on one H100."]}